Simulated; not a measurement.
{"formula": "Gd2Hf2O7", "space_group": "C2/m", "property": "refractive index and optical absorption", "method": {"name": "r²SCAN by independent particles, moved to HSE06's gap, without excitons, local fields, phonons or spin–orbit coupling", "program": "dft", "known_error": "We have no test on magnets, and in our tests on 54 other crystals with direct gaps over 1.2 eV, it missed the refractive index measured below the gap by 3% on average."}, "notes": ["In a magnet one shift for all transitions is crude, and those within an ion's own shell, which colour many such crystals, are missing. r²SCAN misplaces the f levels of Gd, so the transitions from or to them are unreliable.", "The remaining notes are on the crystal's structure and ground state.", "The gap in r²SCAN is typically 20 to 30% too narrow, by our tests.", "r²SCAN can choose the wrong magnetic order, or give one to a crystal that really has none."], "structure": {"cell": {"a": 6.945, "b": 9.613, "c": 5.563, "beta": 100.14}, "sites": [["Gd", "4g", 0, 0.3085, 0], ["Hf", "4i", 0.2558, 0, 0.3999], ["O", "2c", 0, 0, 0.5], ["O", "4i", 0.4417, 0, 0.7254], ["O", "8j", 0.2316, 0.1703, 0.202]], "relaxed_in": "r²SCAN", "starting_structure": "a calculated one from the Alexandria database"}, "values": {"refractive_index_at_long_wavelengths": 1.85, "electronic_permittivity": 3.42, "refractive_index_at_589_nm": 1.88, "refractive_index_at_589_nm_by_polarisation": {"perpendicular to the ab plane": 1.86, "along b": 1.88, "along a": 1.9}, "birefringence_at_long_wavelengths": 0.036, "birefringence_at_589_nm": 0.038, "abbe_number": 46, "onset_of_direct_absorption_at_1_per_μm_eV": 6.19, "onset_above_band_gap_eV": 0.46, "onset_of_direct_absorption_at_10_per_μm_eV": 6.51, "direct_absorption_at_589_nm_per_μm": 0, "efficiency_of_an_ideal_solar_cell_0.5_μm_thick_by_direct_absorption_percent": 0.0}, "ground_state": {"method": "r²SCAN", "program": "dft", "energy_above_hull_meV_per_atom": 117, "magnetic_order": "antiferromagnetic"}, "notes_on_the_results": {"notes": ["Every transition is moved up by 1.10 eV, which makes the least direct gap 5.92 eV, as in HSE06. The band gap in HSE06 is 5.72 eV, and without phonons nothing is absorbed between the two.", "The transition across r²SCAN's least direct gap, at Γ, is weak: its Kane energy 2|p|²/m is 0.62 eV, as a mean over polarisations. The first transition at that point whose mean Kane energy is 1 eV or more lies 1.16 eV higher.", "Some polarisation reaches 1 per μm at 5.97 eV, and at 6.41 eV all of them do, a spread of 0.44 eV. The first polarisation lies at 29° from a and the last at 44° from c, 85° apart.", "Up to 13 eV, the mean ε₂, smoothed, has a peak of 5.0 at 8.8 eV.", "The onsets share the error of HSE06's gap. In our tests on crystals other than halides to which it gave 4 to 6 eV, HSE06 missed 14 measured band gaps by 0.4 eV on average, nearly always too narrow, and 28 edges of absorption by as much, either way.", "The remaining notes are on the crystal's structure and ground state.", "The crystal lies 117 meV per atom above another structure of this formula, one from the Materials Project in space group Fd-3m."]}, "run_times": {"this_property": ["HSE06 single point with band energies (11 atoms, 30 k-points, bands at 6 k-points, spin-polarised): 61 s on 16 vCPUs (AMD EPYC).", "r²SCAN single point with independent-particle optics, 2 runs (11 atoms, 240 k-points, spin-polarised): 61 s (1 k-point for the optics, 58 empty bands) and 12 min (72 empty bands) on 16 vCPUs (AMD EPYC).", "Together these used 3.7 vCPU-hours."]}}